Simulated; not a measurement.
{"formula": "La4NS3", "space_group": "Cmmm", "property": "Bader charges", "method": {"name": "r²SCAN, with Bader's analysis of the density", "program": "our DFT code", "known_error": "In our tests on over 100 crystals, our DFT code's and VASP's mean charges of an element differed by 0.01 e in the median, and by about 0.3 e at most, in perchlorates, where our DFT code's match a calculation with all the electrons."}, "notes": ["Sites are numbered by element in the order of the structure's list, and are given only where an element's atoms differ by 0.05 e or more.", "A Bader charge is not an oxidation state: in a salt it's usually smaller, and in an alloy it also counts how the atoms share the space.", "Our own script averages the atoms' charges, and gives any maximum of the density on a bond between two like atoms of a non-metal or metalloid to those atoms.", "Electrons between the atoms, as in an electride, count as an atom's unless the density has a maximum there."], "structure": {"cell": {"a": 8.234, "b": 11.515, "c": 4.019}, "sites": [["La", "4g", 0.2804, 0, 0], ["La", "4j", 0, 0.2672, 0.5], ["N", "2c", 0.5, 0, 0.5], ["S", "2d", 0, 0, 0.5], ["S", "4e", 0.25, 0.25, 0]], "relaxed_in": "r²SCAN", "starting_structure": "a calculated one from the Alexandria database"}, "values": {"mean_charges_e": {"La": 1.61, "N": -1.89, "S": -1.51}, "charges_of_unlike_sites_e": {"S1": -1.46, "S2": -1.54}, "mean_basin_volumes_Å3": {"La": 22.2, "N": 18.5, "S": 27.8}}, "ground_state": {"method": "r²SCAN", "program": "our DFT code", "energy_above_hull_meV_per_atom": 35, "magnetic_order": "none"}, "run_times": {"this_property": ["Our DFT code, r²SCAN single point with Bader charges (8 atoms, 432 k-points): 26 s on 4 vCPUs (AMD EPYC)."]}}